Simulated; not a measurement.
{"formula": "YOsB2", "space_group": "Pnma", "property": "Bader charges", "method": {"name": "r²SCAN, with Bader's analysis of the density", "program": "our DFT code", "known_error": "In our tests on over 100 crystals, our DFT code's and VASP's mean charges of an element differed by 0.01 e in the median, and by about 0.3 e at most, in perchlorates, where our DFT code's match a calculation with all the electrons."}, "notes": ["A Bader charge is not an oxidation state: in a salt it's usually smaller, and in an alloy it also counts how the atoms share the space.", "Our own script averages the atoms' charges, and gives any maximum of the density on a bond between two like atoms of a non-metal or metalloid to those atoms.", "Electrons between the atoms, as in an electride, count as an atom's unless the density has a maximum there.", "The values leave out spin–orbit coupling."], "values": {"mean_charges_e": {"Y": 1.68, "Os": -0.58, "B": -0.55}, "mean_basin_volumes_Å3": {"Y": 13.0, "Os": 18.7, "B": 9.0}}, "structure": {"cell": {"a": 5.89, "b": 5.306, "c": 6.371}, "sites": [["Y", "4c", 0.0099, 0.25, 0.1649], ["Os", "4c", 0.1765, 0.25, 0.6806], ["B", "8d", 0.1365, 0.5826, 0.4599]], "relaxed_in": "r²SCAN", "starting_structure": "a calculated one from the Materials Project"}, "ground_state": {"method": "r²SCAN", "program": "our DFT code", "energy_above_hull_meV_per_atom": 0, "magnetic_order": "none"}, "run_times": {"this_property": ["Our DFT code, r²SCAN single point with Bader charges (16 atoms, 448 k-points): 17 s on 16 vCPUs (AMD EPYC)."]}}